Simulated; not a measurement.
{"series": "Cu(cod)* → Cu* + cod* (cod is 1,5-cyclooctadiene, C8H12), on the clean faces of conductors", "what_changes": "the face", "about": "These values are gathered from the members' own records, and the series may have further members that aren't given here. A pair of members is compared in the methods that have both. The methods disagree on it if two put it in opposite orders, each by more than any stated margin, and it's otherwise too close to tell if one is within that margin. Signs are counted likewise. A percentage is null where the mean size is within the margin. Agreement between methods doesn't show that they're right.", "quantities": [{"quantity": "the reaction's energy, in eV", "methods_and_checks": ["Plane-wave PAW DFT. rev-vdW-DF2 made the structures and vibrations, from starts that learned potentials proposed, and r²SCAN+rVV10, optB88-vdW and RPBE are single points on those structures. optB88-vdW is close kin to rev-vdW-DF2, so their agreement shows little, and RPBE has no dispersion, so it binds large fragments too weakly. A star marks what is adsorbed. Each fragment is alone in its cell on a clean face, where a film that grows is crowded and rough. Energies are electronic, with no zero-point energy unless they say so. Against 9 binding energies of H, O and small molecules on Ru, Rh and Ir, derived from measurements, the mean absolute error was 0.33 eV (29% of the mean size) in rev-vdW-DF2, 0.49 (43%) in r²SCAN+rVV10, 0.33 (29%) in optB88-vdW and 0.29 (25%) in RPBE. In rev-vdW-DF2, all of them were too strong. RPBE's error is mostly that of NH₃ and two alkanes, which it binds too weakly or not at all. In rev-vdW-DF2, 7 differences between them of over 0.2 eV (0.61 on average) were 25% off, and 100% had the right sign. So rev-vdW-DF2 missed our pass mark (0.2 eV and 25%, with differences under 50% off and 85% right in sign). Trends between faces are barely tested. No measured case had a halogen, a precursor or a large ligand, or was on Mo or a compound. In all 26 whole reactions that were checked against tabulated enthalpies (of metal halides, carbonyls and RuO₄), all four methods put the way from the gaseous precursor to the film too far uphill, by a mean 1.6 to 1.9 eV a molecule (47% to 57% of the mean size). Their spread doesn't show this error, and how it's shared among the steps is unknown."], "members": [{"member": "Cu(111)", "rev-vdW-DF2": 0.86, "r²SCAN+rVV10": 0.98, "optB88-vdW": 0.76, "RPBE": 0.91}, {"member": "η₂-CuAl(001)", "rev-vdW-DF2": 0.15, "r²SCAN+rVV10": 0.62, "optB88-vdW": -0.08, "RPBE": -0.13}, {"member": "θ-CuAl₂(001)", "note": "Cu* moves distant atoms of the slab by up to 0.63 Å, so its energy may include a change of the face itself.", "rev-vdW-DF2": 0.14, "r²SCAN+rVV10": 0.16, "optB88-vdW": 0.04, "RPBE": -0.15}, {"member": "θ-CuAl₂(101)", "rev-vdW-DF2": 0.05, "r²SCAN+rVV10": 0.14, "optB88-vdW": -0.01, "RPBE": -0.08}], "agreement": {"margin": 0.05, "all methods but RPBE": {"on_each_member's_sign": {"agree": 1, "disagree": 1, "too_close_to_tell": 2}, "on_each_pair's_order": {"agree": 3, "disagree": 2, "too_close_to_tell": 1}}, "all methods": {"on_each_member's_sign": {"agree": 1, "disagree": 3}, "on_each_pair's_order": {"agree": 3, "disagree": 3}}, "r²SCAN+rVV10 against rev-vdW-DF2": {"on_each_member's_sign": {"agree": 3, "disagree": 0, "too_close_to_tell": 1}, "on_each_pair's_order": {"agree": 4, "disagree": 0, "too_close_to_tell": 2}, "mean_difference": 0.175, "mean_absolute_difference_as_percent_of_the_mean_size": 58.3, "mean_absolute_difference_in_changes_between_members_as_percent_of_their_mean_size": 56.6}, "optB88-vdW against rev-vdW-DF2": {"on_each_member's_sign": {"agree": 1, "disagree": 1, "too_close_to_tell": 2}, "on_each_pair's_order": {"agree": 3, "disagree": 1, "too_close_to_tell": 2}, "mean_difference": -0.122, "mean_absolute_difference_as_percent_of_the_mean_size": 40.8, "mean_absolute_difference_in_changes_between_members_as_percent_of_their_mean_size": 20.9}, "RPBE against rev-vdW-DF2": {"on_each_member's_sign": {"agree": 1, "disagree": 2, "too_close_to_tell": 1}, "on_each_pair's_order": {"agree": 3, "disagree": 1, "too_close_to_tell": 2}, "mean_difference": -0.163, "mean_absolute_difference_as_percent_of_the_mean_size": 62.5, "mean_absolute_difference_in_changes_between_members_as_percent_of_their_mean_size": 48.0}}}, {"quantity": "the barrier, as the rise from the reactants to the highest of them, the top and the products, in eV", "methods_and_checks": ["Plane-wave PAW DFT. rev-vdW-DF2 made the structures and vibrations, from starts that learned potentials proposed, and r²SCAN+rVV10, optB88-vdW and RPBE are single points on those structures. optB88-vdW is close kin to rev-vdW-DF2, so their agreement shows little, and RPBE has no dispersion, so it binds large fragments too weakly. A star marks what is adsorbed. Each fragment is alone in its cell on a clean face, where a film that grows is crowded and rough. Energies are electronic, with no zero-point energy unless they say so. Against 15 barriers of small molecules on Ru, Rh, Ir and NiAl, derived from measurements (three are those of functionals that match molecular beams, one of them RPBE), the mean absolute error was 0.41 eV (46% of the mean size) in rev-vdW-DF2, 0.50 (55%) in r²SCAN+rVV10, 0.35 (39%) in optB88-vdW and 0.16 (18%) in RPBE. On average rev-vdW-DF2 put the 7 from the gas 0.56 eV (77%) too low, the 5 splittings on the surface 0.29 eV (31%) too low and the 3 recombinations 0.28 eV (22%) too high. In rev-vdW-DF2, 29 differences between them of over 0.2 eV (0.87 on average) were 58% off, and 86% had the right sign. So rev-vdW-DF2 missed our pass mark (0.2 eV and 25%, with differences under 50% off and 85% right in sign). RPBE met it. Trends between faces are barely tested. No measured case had a halogen, a precursor or a large ligand, or was on Mo or a silicide. In all 26 whole reactions that were checked against tabulated enthalpies (of metal halides, carbonyls and RuO₄), all four methods put the way from the gaseous precursor to the film too far uphill, by a mean 1.6 to 1.9 eV a molecule (47% to 57% of the mean size). Their spread doesn't show this error, and how it's shared among the steps is unknown."], "members": [{"member": "Cu(111)", "rev-vdW-DF2": 0.9, "r²SCAN+rVV10": 1.04, "optB88-vdW": 0.8, "RPBE": 0.91}, {"member": "η₂-CuAl(001)", "rev-vdW-DF2": 0.94, "r²SCAN+rVV10": 1.47, "optB88-vdW": 0.7, "RPBE": 0.56}, {"member": "θ-CuAl₂(001)", "note": "Cu* moves distant atoms of the slab by up to 0.63 Å, so its energy may include a change of the face itself. On a rigid slab the saddle has no imaginary mode, so its lowest one is left out of the rates. The top moves an atom of the slab by 1.04 Å, so it doesn't simply lie on the face as that was cut.", "rev-vdW-DF2": 0.67, "r²SCAN+rVV10": 0.8, "optB88-vdW": 0.53, "RPBE": 0.58}, {"member": "θ-CuAl₂(101)", "note": "The Cu–C distance is already 2.57 Å in the minimum before this saddle, which is past what counts as a bond. On a rigid slab the saddle has no imaginary mode, so its lowest one is left out of the rates.", "rev-vdW-DF2": 0.11, "r²SCAN+rVV10": 0.15, "optB88-vdW": 0.05, "RPBE": 0.0}], "agreement": {"margin": 0.05, "all methods but RPBE": {"on_each_member's_sign": {"agree": 3, "disagree": 0, "too_close_to_tell": 1}, "on_each_pair's_order": {"agree": 5, "disagree": 1}}, "all methods": {"on_each_member's_sign": {"agree": 3, "disagree": 0, "too_close_to_tell": 1}, "on_each_pair's_order": {"agree": 4, "disagree": 1, "too_close_to_tell": 1}}, "r²SCAN+rVV10 against rev-vdW-DF2": {"on_each_member's_sign": {"agree": 4, "disagree": 0}, "on_each_pair's_order": {"agree": 5, "disagree": 0, "too_close_to_tell": 1}, "mean_difference": 0.21, "mean_absolute_difference_as_percent_of_the_mean_size": 32.1, "mean_absolute_difference_in_changes_between_members_as_percent_of_their_mean_size": 54.4}, "optB88-vdW against rev-vdW-DF2": {"on_each_member's_sign": {"agree": 3, "disagree": 0, "too_close_to_tell": 1}, "on_each_pair's_order": {"agree": 5, "disagree": 0, "too_close_to_tell": 1}, "mean_difference": -0.135, "mean_absolute_difference_as_percent_of_the_mean_size": 20.6, "mean_absolute_difference_in_changes_between_members_as_percent_of_their_mean_size": 21.3}, "RPBE against rev-vdW-DF2": {"on_each_member's_sign": {"agree": 3, "disagree": 0, "too_close_to_tell": 1}, "on_each_pair's_order": {"agree": 4, "disagree": 0, "too_close_to_tell": 2}, "mean_difference": -0.142, "mean_absolute_difference_as_percent_of_the_mean_size": 22.5, "mean_absolute_difference_in_changes_between_members_as_percent_of_their_mean_size": 43.7}}}]}